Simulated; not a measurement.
{"formula": "ZnGa2Te3S", "space_group": "P1", "property": "Seebeck coefficient against doping and temperature", "of": {"carriers": "holes"}, "method": {"name": "Boltzmann equation at a constant relaxation time, on r²SCAN's bands with spin–orbit coupling and without rVV10", "program": "The DFT code and BoltzTraP2 26.3.1", "known_error": "In our only tests with gaps over 1 eV in r²SCAN, on three oxides and TiCoSb, whose gaps reach 2.2 eV, it fell short of all 14 measured coefficients, typically by a third."}, "notes": ["BoltzTraP2 interpolated the bands from 640 k-points that symmetry leaves distinct, and misses further points near the edges by about 1 meV.", "Each mass is that of one parabolic band with as many holes and the same conductivity or Seebeck coefficient.", "The values without an axis are for grains of all orientations side by side. In so low a symmetry the axes are the conductivity's principal ones, which are found anew at each doping and temperature.", "While one sign of carrier conducts, the coefficient depends on how the relaxation time changes with energy, and not on its length. The second set of values has scattering in proportion to the density of states, which in doped crystals missed measurements by more, nearly always falling short, and sometimes had the wrong sign.", "Doping only moves the Fermi level in the static crystal's bands, which is crude at 10²¹ per cm³. Phonon drag and polarons are left out, and whether the crystal can be so doped or so heated isn't calculated.", "The remaining notes are on the crystal's structure and ground state.", "The gap in r²SCAN+rVV10 is typically 20 to 30% too narrow, by our tests.", "With spin–orbit coupling a gap in r²SCAN+rVV10 is usually too narrow, so it needn't be nearer the real one than the gap without."], "caution": "Some of these results are doubtful; see the notes after them.", "structure": {"cell": {"a": 5.817, "b": 5.843, "c": 6.986, "alpha": 114.53, "beta": 113.03, "gamma": 91.38}, "sites": [["Zn", "1a", 0, 0, 0], ["Ga", "1a", 0.5345, 0.5364, 0.0028], ["Ga", "1a", 0.7601, 0.3014, 0.5267], ["Te", "1a", 0.147, 0.1331, 0.7376], ["Te", "1a", 0.3871, 0.8898, 0.2806], ["Te", "1a", 0.9236, 0.4291, 0.2779], ["S", "1a", 0.6452, 0.6459, 0.7617]], "relaxed_in": "r²SCAN+rVV10", "starting_structure": "a calculated one from the Open Quantum Materials Database"}, "values": {"net_doping_per_cm3": [1e+18, 1e+19, 1e+20, 1e+21], "seebeck_coefficient_microvolt_per_K": {"300 K": [420, 233, 105, 55], "600 K": [565, 371, 205, 99], "900 K": [657, 461, 277, 130]}, "seebeck_coefficient_with_scattering_by_density_of_states_microvolt_per_K": {"300 K": [338, 153, 30, 12], "600 K": [452, 257, 92, 25], "900 K": [527, 334, 153, 44]}, "seebeck_coefficient_by_axis_microvolt_per_K": {"best conducting": {"300 K": [418, 230, 99, 56], "600 K": [558, 364, 199, 98], "900 K": [651, 455, 272, 128]}, "second": {"300 K": [418, 232, 107, 53], "600 K": [566, 372, 206, 98], "900 K": [658, 462, 278, 131]}, "third": {"300 K": [443, 258, 130, 57], "600 K": [604, 409, 236, 102], "900 K": [686, 490, 301, 135]}}, "conductivity_over_relaxation_time_1e18_per_ohm_m_s": {"300 K": [0.062, 0.59, 4.5, 33], "600 K": [0.046, 0.45, 4.0, 31], "900 K": [0.037, 0.37, 3.5, 29]}, "conductivity_over_relaxation_time_by_axis_1e18_per_ohm_m_s": {"best conducting": {"300 K": [0.1, 0.98, 7.2, 50], "600 K": [0.074, 0.73, 6.3, 47], "900 K": [0.059, 0.58, 5.5, 43]}, "second": {"300 K": [0.07, 0.67, 5.0, 38], "600 K": [0.052, 0.51, 4.6, 36], "900 K": [0.043, 0.42, 4.0, 33]}, "third": {"300 K": [0.012, 0.11, 1.1, 12], "600 K": [0.011, 0.11, 1.1, 11], "900 K": [0.011, 0.11, 1.1, 10]}}, "undoped_seebeck_coefficient_microvolt_per_K": {"900 K": -336}, "undoped_seebeck_coefficient_with_scattering_by_density_of_states_microvolt_per_K": {"900 K": -660}, "undoped_seebeck_coefficient_by_axis_microvolt_per_K": {"best conducting": {"900 K": -278}, "second": {"900 K": -325}, "third": {"900 K": -538}}, "undoped_conductivity_over_relaxation_time_1e18_per_ohm_m_s": {"900 K": 0.0017}, "undoped_conductivity_over_relaxation_time_by_axis_1e18_per_ohm_m_s": {"best conducting": {"900 K": 0.0024}, "second": {"900 K": 0.0019}, "third": {"900 K": 0.00079}}, "undoped_carriers_of_each_sign_per_cm3": {"900 K": 1.3e+16}, "fermi_level_below_the_valence_band_top_eV": {"300 K": [-0.06, 0.01, 0.11, 0.3], "600 K": [-0.19, -0.07, 0.07, 0.28], "900 K": [-0.37, -0.19, 0.0, 0.25]}, "conductivity_mass_in_electron_masses": {"300 K": [0.46, 0.48, 0.63, 0.85], "600 K": [0.62, 0.63, 0.7, 0.9], "900 K": [0.75, 0.76, 0.8, 0.98]}, "seebeck_mass_in_electron_masses": {"300 K": [0.56, 0.59, 0.82, 1.9], "600 K": [0.87, 0.89, 1.1, 1.8], "900 K": [1.2, 1.2, 1.3, 1.7]}, "highest_power_factor_over_relaxation_time_1e10_W_per_m_K2_s": {"300 K": 10, "600 K": 31, "900 K": 49}, "doping_at_that_power_factor_per_cm3": {"300 K": 1e+21, "600 K": 9e+20, "900 K": 9e+20}, "seebeck_coefficient_at_that_power_factor_microvolt_per_K": {"300 K": 55, "600 K": 102, "900 K": 137}, "with_a_coefficient_of_at_least_100_microvolt_per_K": {"highest_power_factor_over_relaxation_time_1e10_W_per_m_K2_s": {"300 K": 5.1}, "doping_at_that_power_factor_per_cm3": {"300 K": 1e+20}, "seebeck_coefficient_at_that_power_factor_microvolt_per_K": {"300 K": 100}}, "gap_of_these_bands_eV": 1.28}, "ground_state": {"method": "r²SCAN+rVV10", "program": "dft", "energy_above_hull_meV_per_atom": 29, "magnetic_order": "none"}, "notes_on_the_results": {"notes": ["The bands have a gap of 1.28 eV, against a gap of 1.47 eV without spin–orbit coupling.", "Within 0.3 eV of their top, the valence bands have maxima at Γ (one valley), at Γ (one valley, 0.18 eV lower) and at the zone-boundary point k = (0.5, 0.5, −0.5) (one valley, in one spin–orbit branch, 0.29 eV lower). Here k is in the reciprocal axes of the conventional cell. Valleys with a barrier of under 15 meV between them count as one. Where the coupling parts the spins, a valley that is named for a point may lie beside it.", "The undoped values hang on the gap, and the coefficient above all on the assumption that electrons and holes have the same relaxation time. At 900 K they hold only for a perfect crystal, since a real one's defects can outnumber so few carriers. At 300 and 600 K the gap is too wide for the sums to give them.", "The highest power factor is sought among the dopings of 10¹⁷ to 10²¹ per cm³ that give the coefficient the carriers' own sign, and leave the Fermi level within 0.5 eV of the gap. At 300 K it is still rising at one of those limits. At 300 K its coefficient is under 100 μV/K in size, so the carriers' own conduction of heat would leave a poor thermoelectric."]}, "run_times": {"this_property": ["r²SCAN single point (7 atoms, 4×4×4 k-mesh): 15 s on 4 vCPUs (AMD EPYC).", "r²SCAN single point (7 atoms, 240 k-points): 13 s on 16 vCPUs (AMD EPYC).", "r²SCAN single point with band energies (7 atoms, 4×4×4 k-mesh, bands at 196 k-points): 15 s on 16 vCPUs (AMD EPYC).", "r²SCAN single point with band energies (7 atoms, 4×4×4 k-mesh, bands at 30 k-points): 20 s on 4 vCPUs (AMD EPYC).", "r²SCAN+SOC single point with band energies, 3 runs (7 atoms, 4×4×4 k-mesh): from 62 s (bands at 122 k-points) to 98 s (bands at 306 k-points) on 16 vCPUs (Intel Xeon), summing to 4.1 min.", "BoltzTraP2, band interpolation and Boltzmann transport (7 atoms, 14 bands, 640 irreducible k-points): 14 s on 4 vCPUs (Intel Xeon).", "BoltzTraP2, band interpolation and search for valleys (7 atoms, 14 bands, 640 irreducible k-points): 10 s on 4 vCPUs (Intel Xeon).", "Together these used 77 vCPU-minutes."]}}